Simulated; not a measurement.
{"series": "On NiCl₂(10-14) with one added NiCl₂ unit, one Ni atom takes one Br after another", "what_changes": "their number", "about": "These values are gathered from the members' own records, and the series may have further members that aren't given here. A pair of members is compared in the methods that have both. The methods disagree on it if two put it in opposite orders, each by more than any stated margin, and it's otherwise too close to tell if one is within that margin. Signs are counted likewise. A percentage is null where the mean size is within the margin. Agreement between methods doesn't show that they're right.", "quantities": [{"quantity": "the energy to take up the last ligand from its acid, in eV", "methods_and_checks": ["A model of a step in thermal atomic layer etching. Materials and reagents are varied systematically, so this pair needn't be a known or workable etch. Each value is the energy of its equation's right side less the left, so a large positive one is a very unfavourable step. What isn't in square brackets is a gas. Each gas is the one written molecule, though some would condense or form dimers, as those of Al and Ga do strongly. Plane-wave PAW DFT, with no zero-point terms. Learned potentials proposed the structures, r²SCAN+rVV10 converged them, and any other method is a single point on those. RPBE has no dispersion term, so can put a state that dispersion binds, as it does a large adsorbed molecule, far too high. This sort missed our check against the temperatures at which chlorosilanes and TiCl₄ begin to etch fluoride powders, which tests only an order. Over 17 cases, the energy of an atom's whole removal from one flat face in r²SCAN+rVV10 put 28 of 38 like pairs (74%) in the measured order, where the mark was 75% and chance gives 50%. Those cases rest on seven slabs, and no other ligand or sort of surface was tested. With two or more ligands on the atom, one search alone can miss a far lower form. "], "members": [{"member": "1", "note": "[surface] + HBr → [Ni with 1 Br] + HCl. It starts from a rebuilt surface, 0.07 eV below the prepared one in r²SCAN+rVV10, in which the Ni atom has moved 2.9 Å and has 4 Cl as neighbours. RPBE and rev-vdW-DF2 are less sure here.", "r²SCAN+rVV10": -0.18, "HSE06-D3(BJ)": -0.24, "rev-vdW-DF2": -0.23, "RPBE": -0.14, "ωB97M-V": -0.18}, {"member": "2", "note": "[Ni with 1 Br] + HBr → [Ni with 2 Br] + HCl. It starts from a rebuilt surface, 0.07 eV below the prepared one in r²SCAN+rVV10, in which the Ni atom has moved 2.9 Å and has 4 Cl as neighbours. RPBE and rev-vdW-DF2 are less sure here.", "r²SCAN+rVV10": -0.17, "HSE06-D3(BJ)": -0.23, "ωB97M-V": -0.17}]}, {"quantity": "the energy for the atom to leave with its ligands, in eV", "methods_and_checks": ["A model of a step in thermal atomic layer etching. Materials and reagents are varied systematically, so this pair needn't be a known or workable etch. Each value is the energy of its equation's right side less the left, so a large positive one is a very unfavourable step. What isn't in square brackets is a gas. Each gas is the one written molecule, though some would condense or form dimers, as those of Al and Ga do strongly. Plane-wave PAW DFT, with no zero-point terms. Learned potentials proposed the structures, r²SCAN+rVV10 converged them, and any other method is a single point on those. RPBE has no dispersion term, so can put a state that dispersion binds, as it does a large adsorbed molecule, far too high. This sort missed our check against the temperatures at which chlorosilanes and TiCl₄ begin to etch fluoride powders, which tests only an order. Over 17 cases, the energy of an atom's whole removal from one flat face in r²SCAN+rVV10 put 28 of 38 like pairs (74%) in the measured order, where the mark was 75% and chance gives 50%. Those cases rest on seven slabs, and no other ligand or sort of surface was tested. With two or more ligands on the atom, one search alone can miss a far lower form. "], "members": [{"member": "1", "note": "[Ni with 1 Br] → [vacancy] + NiClBr. It starts from a rebuilt surface, 0.07 eV below the prepared one in r²SCAN+rVV10, in which the Ni atom has moved 2.9 Å and has 4 Cl as neighbours. RPBE and rev-vdW-DF2 are less sure here.", "r²SCAN+rVV10": 1.57, "HSE06-D3(BJ)": 1.52, "rev-vdW-DF2": 1.1, "ωB97M-V": 1.53}, {"member": "2", "note": "[Ni with 2 Br] → [vacancy] + NiBr₂. It starts from a rebuilt surface, 0.07 eV below the prepared one in r²SCAN+rVV10, in which the Ni atom has moved 2.9 Å and has 4 Cl as neighbours. RPBE and rev-vdW-DF2 are less sure here.", "r²SCAN+rVV10": 1.58, "HSE06-D3(BJ)": 1.59, "rev-vdW-DF2": 1.16, "RPBE": 0.09, "ωB97M-V": 1.56}]}, {"quantity": "the energy of the whole removal from this site, in eV", "methods_and_checks": ["A model of a step in thermal atomic layer etching. Materials and reagents are varied systematically, so this pair needn't be a known or workable etch. Each value is the energy of its equation's right side less the left, so a large positive one is a very unfavourable step. What isn't in square brackets is a gas. Each gas is the one written molecule, though some would condense or form dimers, as those of Al and Ga do strongly. Plane-wave PAW DFT, with no zero-point terms. Learned potentials proposed the structures, r²SCAN+rVV10 converged them, and any other method is a single point on those. RPBE has no dispersion term, so can put a state that dispersion binds, as it does a large adsorbed molecule, far too high. This sort missed our check against the temperatures at which chlorosilanes and TiCl₄ begin to etch fluoride powders, which tests only an order. Over 17 cases, the energy of an atom's whole removal from one flat face in r²SCAN+rVV10 put 28 of 38 like pairs (74%) in the measured order, where the mark was 75% and chance gives 50%. Those cases rest on seven slabs, and no other ligand or sort of surface was tested. With two or more ligands on the atom, one search alone can miss a far lower form. "], "members": [{"member": "1", "note": "[surface] + HBr → [vacancy] + NiClBr + HCl. It starts from a rebuilt surface, 0.07 eV below the prepared one in r²SCAN+rVV10, in which the Ni atom has moved 2.9 Å and has 4 Cl as neighbours. RPBE and rev-vdW-DF2 are less sure here.", "r²SCAN+rVV10": 1.38, "HSE06-D3(BJ)": 1.29, "rev-vdW-DF2": 0.87, "RPBE": -0.04, "ωB97M-V": 1.36}, {"member": "2", "note": "[surface] + 2 HBr → [vacancy] + NiBr₂ + 2 HCl. It starts from a rebuilt surface, 0.07 eV below the prepared one in r²SCAN+rVV10, in which the Ni atom has moved 2.9 Å and has 4 Cl as neighbours. RPBE and rev-vdW-DF2 are less sure here.", "r²SCAN+rVV10": 1.23, "HSE06-D3(BJ)": 1.12, "rev-vdW-DF2": 0.71, "ωB97M-V": 1.21}]}, {"quantity": "the energy of the whole removal from the bulk crystal, in eV", "methods_and_checks": ["A model of a step in thermal atomic layer etching. Materials and reagents are varied systematically, so this pair needn't be a known or workable etch. Each value is the energy of its equation's right side less the left, so a large positive one is a very unfavourable step. What isn't in square brackets is a gas. Each gas is the one written molecule, though some would condense or form dimers, as those of Al and Ga do strongly. Plane-wave PAW DFT, with no zero-point terms. Learned potentials proposed the structures, r²SCAN+rVV10 converged them, and any other method is a single point on those. RPBE has no dispersion term, so can put a state that dispersion binds, as it does a large adsorbed molecule, far too high. This sort missed our check against the temperatures at which chlorosilanes and TiCl₄ begin to etch fluoride powders, which tests only an order. Over 17 cases, the energy of an atom's whole removal from one flat face in r²SCAN+rVV10 put 28 of 38 like pairs (74%) in the measured order, where the mark was 75% and chance gives 50%. Those cases rest on seven slabs, and no other ligand or sort of surface was tested. With two or more ligands on the atom, one search alone can miss a far lower form. "], "members": [{"member": "1", "note": "[Ni's share of the crystal] + HBr → NiClBr + HCl.", "r²SCAN+rVV10": 2.46, "HSE06-D3(BJ)": 2.41, "rev-vdW-DF2": 1.87, "RPBE": 0.72, "ωB97M-V": 2.48}, {"member": "2", "note": "[Ni's share of the crystal] + 2 HBr → NiBr₂ + 2 HCl.", "r²SCAN+rVV10": 2.3, "HSE06-D3(BJ)": 2.24, "rev-vdW-DF2": 1.71, "RPBE": 0.55, "ωB97M-V": 2.34}], "agreement": {"margin": 0.03, "all methods but RPBE": {"on_each_member's_sign": {"agree": 2, "disagree": 0}, "on_each_pair's_order": {"agree": 1, "disagree": 0}}, "all methods": {"on_each_member's_sign": {"agree": 2, "disagree": 0}, "on_each_pair's_order": {"agree": 1, "disagree": 0}}, "HSE06-D3(BJ) against r²SCAN+rVV10": {"on_each_member's_sign": {"agree": 2, "disagree": 0}, "on_each_pair's_order": {"agree": 1, "disagree": 0}, "mean_difference": -0.055, "mean_absolute_difference_as_percent_of_the_mean_size": 2.3, "mean_absolute_difference_in_changes_between_members_as_percent_of_their_mean_size": 6.2}, "rev-vdW-DF2 against r²SCAN+rVV10": {"on_each_member's_sign": {"agree": 2, "disagree": 0}, "on_each_pair's_order": {"agree": 1, "disagree": 0}, "mean_difference": -0.59, "mean_absolute_difference_as_percent_of_the_mean_size": 24.8, "mean_absolute_difference_in_changes_between_members_as_percent_of_their_mean_size": 0.0}, "ωB97M-V against r²SCAN+rVV10": {"on_each_member's_sign": {"agree": 2, "disagree": 0}, "on_each_pair's_order": {"agree": 1, "disagree": 0}, "mean_difference": 0.03, "mean_absolute_difference_as_percent_of_the_mean_size": 1.3, "mean_absolute_difference_in_changes_between_members_as_percent_of_their_mean_size": 12.5}, "RPBE against r²SCAN+rVV10": {"on_each_member's_sign": {"agree": 2, "disagree": 0}, "on_each_pair's_order": {"agree": 1, "disagree": 0}, "mean_difference": -1.74, "mean_absolute_difference_as_percent_of_the_mean_size": 73.3, "mean_absolute_difference_in_changes_between_members_as_percent_of_their_mean_size": 6.2}}}]}